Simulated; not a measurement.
{"material": "amorphous As₁₇Ge₁₀Se₇₃", "nominal_atomic_percent": {"As": 17.0, "Ge": 10.0, "Se": 73.0}, "how_its_cells_were_made": "A learned potential (a NEP) cooled 6 melts of about 100 atoms (starting temperature 1200 K) at 0.7 K/ps, under 0.3 GPa, and another, PET-MAD, annealed them. VASP, in r²SCAN+rVV10 without spin, then relaxed each glass's atoms and volume at 0 K. The melts were cooled under a load, which was chosen to bring six trial glasses near their measured densities. So fast a quench leaves more disorder than a real glass has, and the composition may really crystallise or unmix.", "cell": "Number 3 of 6. One cell's values scatter about the glass's.", "atoms_in_the_cell": {"As": 16, "Ge": 10, "Se": 71}, "structure": {"method": "A learned potential's quench, last relaxed in r²SCAN+rVV10 by our DFT code.", "cubic_cell_side_angstrom": 14.409, "positions_angstrom": {"As": [[10.32, 10.49, 6.51], [4.3, 11.71, 11.68], [6.38, 4.2, 10.14], [5.63, 9.68, 6.53], [12.78, 2.56, 11.26], [14.18, 1.92, 8.1], [14.21, 5.98, 8.71], [4.25, 1.55, 5.97], [8.07, 0.36, 10.23], [12.4, 2.41, 0.38], [11.31, 8.22, 13.54], [8.66, 12.5, 12.58], [2.64, 12.93, 1.05], [10.34, 0.03, 1.44], [4.86, 2.26, 1.64], [6.37, 6.28, 6.8]], "Ge": [[9.44, 1.65, 4.77], [4.06, 8.96, 3.57], [4.8, 1.52, 10.5], [1.73, 13.55, 6.45], [12.31, 8.31, 10.03], [3.41, 5.64, 4.78], [11.54, 6.34, 2.21], [4.53, 6.03, 1.44], [9.78, 5.01, 5.09], [13.7, 11.64, 6.29]], "Se": [[6.0, 4.24, 0.83], [1.7, 0.71, 1.52], [14.07, 3.93, 1.21], [10.98, 12.24, 13.18], [11.5, 4.03, 6.48], [10.27, 7.11, 4.09], [0.7, 3.59, 9.51], [6.56, 0.82, 0.61], [13.02, 0.66, 9.81], [1.14, 6.8, 10.66], [10.1, 9.27, 9.87], [7.79, 10.26, 12.48], [11.9, 11.86, 7.8], [1.41, 11.36, 7.32], [5.6, 4.77, 5.07], [6.21, 13.31, 1.96], [9.84, 3.16, 9.88], [3.11, 7.87, 5.5], [7.08, 9.98, 0.29], [8.97, 7.24, 9.68], [11.17, 10.95, 4.29], [4.19, 3.52, 9.33], [13.94, 1.56, 13.15], [5.9, 6.31, 11.23], [5.33, 11.53, 0.64], [10.6, 12.07, 1.07], [2.6, 5.36, 2.57], [5.23, 10.82, 4.43], [10.42, 2.27, 11.96], [3.14, 6.85, 9.29], [1.23, 12.25, 13.6], [13.08, 4.79, 3.15], [14.0, 8.69, 8.5], [1.51, 6.7, 14.01], [8.58, 12.16, 6.29], [3.05, 0.31, 11.61], [9.32, 14.02, 3.59], [8.45, 5.11, 7.07], [5.16, 9.79, 10.51], [2.85, 12.88, 10.15], [2.4, 2.42, 4.68], [1.9, 0.78, 8.15], [9.59, 1.19, 8.55], [6.96, 11.28, 7.74], [6.13, 1.36, 4.42], [1.87, 4.3, 5.98], [13.2, 8.86, 12.18], [12.64, 8.17, 1.19], [5.81, 7.6, 2.66], [7.66, 1.42, 6.33], [12.05, 5.93, 9.77], [3.75, 7.34, 14.01], [12.55, 0.69, 2.05], [10.03, 5.44, 0.58], [3.32, 9.15, 9.15], [2.25, 9.58, 2.11], [14.11, 13.74, 5.21], [9.03, 3.56, 3.4], [3.78, 13.71, 5.3], [11.33, 5.84, 13.07], [9.03, 12.56, 10.22], [5.97, 14.35, 9.13], [1.32, 5.07, 12.31], [6.25, 2.63, 12.02], [11.65, 1.86, 5.59], [2.97, 2.09, 0.11], [8.18, 6.46, 11.79], [13.22, 9.9, 4.74], [7.38, 8.22, 5.81], [1.6, 11.69, 2.89], [2.57, 10.48, 12.87]]}}, "density": {"method": "The volume that VASP's r²SCAN+rVV10 gave after the learned potential's quench.", "known_error": "It was about 4% under the measured density in 32 chalcogenide glasses and films.", "g_per_cm3": 4.18}, "thermal_conductivity": {"method": "Calculated by the harmonic theory of Allen and Feldman, in r²SCAN+rVV10 without spin, by our plane-wave PAW DFT code. That relaxed the cell's atoms again at its volume, to 0.003 eV/Å, and found its force constants by perturbation theory, at 300 eV and Γ. They were interpolated to 4×4×4 wavevectors, with the long-ranged forces of the Born charges. A mode's diffusivity sums its couplings to the others by the heat flux, and we gave that sum's delta function a Gaussian's standard deviation of 0.38 meV, which is four spacings of the lower half of the modes. The modes have Bose–Einstein statistics, and the structure is frozen at every temperature. Anharmonicity, the long free paths of sound waves, any electrons' heat and a film's interfaces are left out.", "known_error": "It usually reads low, and it failed its check on changes. For about 35 chalcogenide glasses and films at room temperature, it gave a median of about 0.75 of the measured value, and 0.6 to 1.15 for eight in ten. Most bulk selenides read about 0.7, as did Ge₂Sb₂Te₅, the best-measured film, while one laboratory's films and two Te-rich glasses mostly read high. It followed the changes among bulk Ge–Ga–Se glasses, but among like tellurides it did worse than assuming none. Other temperatures are unchecked, and many such glasses soften or crystallise below 600 K.", "at_300_k_w_per_m_k": 0.133, "along_x_y_and_z_at_300_k_w_per_m_k": [0.12, 0.149, 0.131], "by_temperature_w_per_m_k": {"100 K": 0.121, "150 K": 0.128, "200 K": 0.131, "250 K": 0.132, "300 K": 0.133, "400 K": 0.134, "500 K": 0.135, "600 K": 0.135}}, "dielectric_response": {"method": "Perturbation theory in r²SCAN+rVV10 by our DFT code, on one shifted k-point, with the ions' part from the harmonic modes at Γ. One soft mode can dominate that part in a cell.", "known_error": "These weren't checked against measurements, and defect levels in a quenched cell's gap can inflate them. In 99 chalcogenide cells the electronic constant was a median 6% above that of a method in VASP, and the static one 9%.", "electronic_dielectric_constant": 6.76, "static_dielectric_constant": 9.08, "mean_born_charges_e": {"As": 1.63, "Ge": 2.37, "Se": -0.7}}, "run_times": ["r²SCAN+rVV10 relaxation, perturbation theory with a field and Allen–Feldman sums in our DFT code (97 atoms): 1,204 s on 16 vCPUs (AMD EPYC)."]}